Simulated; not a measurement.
{"formula": "Y2CoPt3Ge4", "space_group": "P-4m2", "property": "Bader charges", "method": {"name": "r²SCAN, with Bader's analysis of the density", "program": "our DFT code", "known_error": "In our tests on over 100 crystals, our DFT code's and VASP's mean charges of an element differed by 0.01 e in the median, and by about 0.3 e at most, in perchlorates, where our DFT code's match a calculation with all the electrons."}, "notes": ["Sites are numbered by element in the order of the structure's list, and are given only where an element's atoms differ by 0.05 e or more.", "A Bader charge is not an oxidation state: in a salt it's usually smaller, and in an alloy it also counts how the atoms share the space.", "Our own script averages the atoms' charges, and gives any maximum of the density on a bond between two like atoms of a non-metal or metalloid to those atoms.", "Electrons between the atoms, as in an electride, count as an atom's unless the density has a maximum there.", "The values leave out spin–orbit coupling.", "The remaining notes are on the crystal's structure and ground state.", "r²SCAN puts the magnetic metals Cr, Fe and Co too low in energy beside many of their compounds, so one that has been made can seem unstable, most of all where that element is among its competing phases.", "r²SCAN can give a metal moments that are too large, or that the real one lacks, and can choose the wrong order."], "structure": {"cell": {"a": 4.168, "c": 10.313}, "sites": [["Y", "2g", 0, 0.5, 0.2394], ["Co", "1a", 0, 0, 0], ["Pt", "1b", 0.5, 0.5, 0], ["Pt", "2g", 0, 0.5, 0.6352], ["Ge", "1c", 0.5, 0.5, 0.5], ["Ge", "1d", 0, 0, 0.5], ["Ge", "2g", 0, 0.5, 0.8727]], "relaxed_in": "r²SCAN", "starting_structure": "a calculated one from the Alexandria database"}, "values": {"mean_charges_e": {"Y": 1.82, "Co": -0.07, "Pt": -1.39, "Ge": 0.15}, "charges_of_unlike_sites_e": {"Pt1": -1.26, "Pt2": -1.45, "Ge1": 0.37, "Ge2": 0.36, "Ge3": -0.07}, "mean_basin_volumes_Å3": {"Y": 15.5, "Co": 14.2, "Pt": 23.5, "Ge": 15.9}}, "ground_state": {"method": "r²SCAN", "program": "our DFT code", "energy_above_hull_meV_per_atom": 13, "magnetic_order": "antiferromagnetic"}, "run_times": {"this_property": ["Our DFT code, r²SCAN single point with Bader charges (20 atoms, 294 k-points, spin-polarised): 1.9 min on 16 vCPUs (AMD EPYC)."]}}